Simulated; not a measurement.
{"formula": "C", "space_group": "P6_3/mmc", "property": "the elastic constants, and the bulk, shear and Young's moduli", "method": {"name": "small strains, starting from the crystal as relaxed in r²SCAN", "program": "VASP 6.6.1", "run_in": "r²SCAN", "as_run": ["VASP strained the relaxed crystal, in r²SCAN."], "by_quantity": ["elastic constant C₁₁, elastic constant C₁₂, elastic constant C₁₃, elastic constant C₃₃, elastic constant C₄₄, elastic constant C₆₆: r²SCAN; from a calculation that gave no moduli"], "in_general": "The cell is strained slightly along each independent direction, its atoms are relaxed, and the elastic constants are read from the stresses, in the ground state's own method and magnetic order. The moduli are Hill's means for a dense polycrystal at 0 K. They say how a perfect crystal gives at first, and nothing of when it yields or breaks. Our DFT code, VASP or ABINIT gives the forces and stresses, and our own scripts fit the constants to them. Outside our DFT code they also relax the atoms, and they correct VASP's stress for its cutoff."}, "notes": ["VASP strained the relaxed crystal, in r²SCAN."], "caution": "Some of these results are doubtful; see the notes after them.", "structure": {"cell": {"a": 2.456, "c": 7.065}, "sites": [["C", "2b", 0, 0, 0.25], ["C", "2c", "1/3", "2/3", 0.25]], "relaxed_in": "r²SCAN", "starting_structure": "a measured one from the Crystallography Open Database"}, "values": {"bulk_modulus_in_GPa": null, "shear_modulus_in_GPa": null, "Young's_modulus_in_GPa": null}, "notes_on_the_results": {"notes": ["Elastic constants in GPa (atoms relaxed under strains of about 1%, x along a and y in the plane of a and b): C₁₁ = 1045, C₁₂ = 181, C₁₃ = −2.9, C₃₃ = 22.0, C₄₄ = 1.9.", "Hill's mean would give a bulk modulus of 147 GPa and a shear modulus of 110 GPa. Those may be far off, and don't count as results, since the strain ε₄ costs too little to tell whether the crystal is mechanically stable."]}, "run_times": {"this_calculation": ["The learned potential PET-OMat, finite-difference Hessian to precondition DFT's relaxation, 4 runs (4 atoms): 1 to 9 s each on 4 vCPUs (AMD EPYC), summing to 19 s.", "VASP, r²SCAN relaxation in a fixed cell for the elastic constants, 4 runs (4 atoms, 9,900 k-points): from 29 s (1 step) to 9.0 min (2 steps) on 16 vCPUs, summing to 16 min.", "Together these used 4.3 vCPU-hours."]}}